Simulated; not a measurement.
{"formula": "Ni3AuN", "space_group": "Pmmm", "property": "Mössbauer parameters", "of": {"nucleus": "197Au"}, "method": {"name": "r²SCAN", "program": "dft", "known_error": "Those of linear gold(I) were 11 to 38% too small, and those of square-planar gold(III) up to 1.9 mm/s off, most of all where the measured one is near zero."}, "notes": ["Spin–orbit coupling is left out, which can move the gradients at and beside Au. In our tests it moved some heavy elements' by next to nothing, and Bi's in Bi₂Se₃ by over half."], "values": {"sites": {"Au": {"isomer_shift_mm_per_s": null, "quadrupole_splitting_mm_per_s": -0.38, "Vzz_1e21_V_per_m2": -3.52, "asymmetry": 0.2, "Vzz_axis": "along a (towards a neighbouring Au)"}}}, "structure": {"cell": {"a": 2.819, "b": 3.674, "c": 5.401}, "sites": [["Ni", "1a", 0, 0, 0], ["Ni", "2t", 0.5, 0.5, 0.2393], ["Au", "1c", 0, 0, 0.5], ["N", "1e", 0, 0.5, 0]], "relaxed_in": "r²SCAN", "starting_structure": "a calculated one from the Alexandria database"}, "ground_state": {"method": "r²SCAN", "program": "dft", "energy_above_hull_meV_per_atom": 94, "magnetic_order": "none"}, "notes_on_the_results": {"notes": ["The parameters are for atoms at rest. Velocities are for the γ ray of 77.3 keV. The splitting has the sign of eQVzz, for the ground level's tabulated quadrupole moment Q of +547 mb (Stone, IAEA, INDC(NDS)-0833, 2021).", "At Au the isomer shift comes out as +1.31 mm/s.", "By Löwdin's projections in the DFT code, Au's d orbitals hold 9.74 electrons, and dxy + dx²−y² − (dxz + dyz)/2 − dz² is −0.01, with z along the axis of Vzz. These counts move charge from anions to cations, so they compare only between sites with like neighbours, and to about 0.03 electron. A positive imbalance makes Vzz more positive, but uneven p orbitals, which aren't counted, often outweigh it.", "The isomer shift is against a source in Pt, from the density at the nucleus by a straight line that is fitted to the measured shifts of 12 sites. It misses those by nearly a fifth of their range, so the shift isn't given as a value.", "The remaining notes are on the crystal's structure and ground state.", "The crystal lies 94 meV per atom above another structure of this formula, one built by analogy with a form of Ni₃CuN, in space group Pm-3m."]}, "run_times": {"this_property": ["r²SCAN single point with electric field gradients (5 atoms, 6,930 k-points): 44 s on 4 vCPUs (Intel Xeon).", "r²SCAN single point with electric field gradients on a coarser k-mesh as a check (5 atoms, 3,300 k-points): 30 s on 4 vCPUs (Intel Xeon).", "r²SCAN single point (5 atoms, 1,540 k-points): 39 s on 4 vCPUs (Intel Xeon).", "Together these used 7.5 vCPU-minutes."]}}